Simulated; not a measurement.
{"formula": "SrMoO4", "space_group": "I4_1/a", "property": "relaxed structure and ground state", "method": {"name": "optB88-vdW", "program": "VASP 6.6.1", "in_general": "The crystal is relaxed with density functional theory in VASP, a plane-wave PAW code, using optB88-vdW, a nonlocal van der Waals functional, with spin. DFT starts from a learned potential's guess (PET-MAD or PET-OMat) where that lies near the starting structure, and from the starting structure too where the guess goes far. A few collinear magnetic orders are tried wherever a moment survives, and the relaxation keeps the starting symmetry unless such an order lowers it. All this is at 0 K, for perfectly ordered crystals, without zero-point energy, spin–orbit coupling or a Hubbard U. VASP gives the energies, forces and stresses, and our own optimiser moves the atoms and the cell, with the stress corrected for the finite cutoff."}, "values": {"volume_Å3_per_atom": 14.74, "density_g_per_cm3": 4.65, "formation_energy_eV_per_atom": -2.834, "band_gap_eV": 3.64, "least_direct_gap_eV": 3.64, "magnetic_order": "none"}, "structure": {"origin_choice": 2, "cell": {"a": 5.42, "c": 12.04}, "sites": [["Sr", "4a", 0, 0.25, 0.125], ["Mo", "4b", 0, 0.25, 0.625], ["O", "16f", 0.1383, 0.0119, 0.7067]], "relaxed_in": "optB88-vdW", "starting_structure": "a measured one from the Crystallography Open Database", "before_relaxation": {"space_group": "I4_1/a", "origin_choice": 2, "cell": {"a": 5.395, "c": 12.026}, "sites": [["Sr", "4a", 0, 0.25, 0.125], ["Mo", "4b", 0, 0.25, 0.625], ["O", "16f", 0.1354, 0.0127, 0.7067]]}}, "measured": ["Measured at an unlisted temperature: a = 5.395 Å and c = 12.026 Å (Bernuy-Lopez et al., Chemistry of Materials, 2007; COD 4001303). The relaxed volume is 1.1% larger. In the measured cell, the relaxed fractional coordinates put every atom within 0.02 Å of its measured place."], "notes_on_the_results": {"notes": ["Relaxed SrMoO₄: space group I4_1/a, 12 atoms in the primitive cell, 14.74 Å³ per atom, 4.65 g/cm³", "Neighbours: Sr has 8 O (4 at 2.59 and 4 at 2.61 Å) [SrO₈ triangular dodecahedron]. Mo has 4 O at 1.79 Å [MoO₄ tetrahedron]. O has 1 Mo at 1.79 Å and 2 Sr at 2.59 and 2.61 Å. The shortest Sr–Mo distance is 3.83 Å.", "Formation energy: −2.834 eV per atom, from fcc Sr (space group Fm-3m), bcc Mo (space group Im-3m) and O₂ molecules.", "Magnetism: no moments survive from a start with parallel spins.", "Band gap (optB88-vdW): 3.64 eV, direct, at Γ."]}, "run_times": {"this_calculation": ["VASP, optB88-vdW single point, 2 runs (12 atoms): 57 s (32 k-points, spin-polarised, light settings) and 88 s (128 k-points) on 16 vCPUs (Intel Xeon).", "The learned potential PET-OMat, finite-difference Hessian to precondition DFT's relaxation (12 atoms): 10 s on 4 vCPUs (AMD EPYC).", "VASP, optB88-vdW relaxation (12 atoms, 32 k-points, 4 steps): 1.9 min on 16 vCPUs (AMD EPYC).", "VASP, optB88-vdW single point with band energies (12 atoms, 75 k-points, bands at 52 k-points): 1.8 min on 16 vCPUs (Intel Xeon).", "Together these used 98 vCPU-minutes."]}}